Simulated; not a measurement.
{"formula": "ZrFeP", "space_group": "Pnma", "property": "Bader charges", "method": {"name": "r²SCAN, with Bader's analysis of the density", "program": "our DFT code", "known_error": "In our tests on over 100 crystals, our DFT code's and VASP's mean charges of an element differed by 0.01 e in the median, and by about 0.3 e at most, in perchlorates, where our DFT code's match a calculation with all the electrons."}, "notes": ["A Bader charge is not an oxidation state: in a salt it's usually smaller, and in an alloy it also counts how the atoms share the space.", "Our own script averages the atoms' charges, and gives any maximum of the density on a bond between two like atoms of a non-metal or metalloid to those atoms.", "Electrons between the atoms, as in an electride, count as an atom's unless the density has a maximum there.", "The remaining notes are on the crystal's structure and ground state.", "r²SCAN puts the magnetic metals Cr, Fe and Co too low in energy beside many of their compounds, so one that has been made can seem unstable, most of all where that element is among its competing phases.", "r²SCAN can give a metal moments that are too large, or that the real one lacks, and can choose the wrong order."], "values": {"mean_charges_e": {"Zr": 1.49, "Fe": 0.09, "P": -1.58}, "mean_basin_volumes_Å3": {"Zr": 13.4, "Fe": 12.2, "P": 18.0}}, "structure": {"cell": {"a": 6.413, "b": 3.598, "c": 7.571}, "sites": [["Zr", "4c", 0.0304, 0.25, 0.173], ["Fe", "4c", 0.1326, 0.25, 0.5625], ["P", "4c", 0.2699, 0.25, 0.8754]], "relaxed_in": "r²SCAN", "starting_structure": "a calculated one from the Materials Project"}, "ground_state": {"method": "r²SCAN", "program": "our DFT code", "energy_above_hull_meV_per_atom": 22, "magnetic_order": "antiferromagnetic"}, "run_times": {"this_property": ["Our DFT code, r²SCAN single point with Bader charges (12 atoms, 500 k-points, spin-polarised): 50 s on 16 vCPUs (AMD EPYC)."]}}